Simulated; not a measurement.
{"formula": "LiInSnF6", "space_group": "P-31c", "property": "band gap", "method": {"name": "HSE06, without phonons or spin–orbit coupling, but for the values that name the coupling", "program": "dft"}, "notes": ["HSE06's band edges were sought on its k-mesh, at points where the ground state's bands lie at or near their edges, and where its own levels pointed to a narrower gap. So a place that symmetry doesn't fix is usually taken from those bands, and is only rough.", "The change that spin–orbit coupling makes to the gap is from HSE06 made self-consistent with it.", "Coordinates of k are in the reciprocal axes of the conventional cell."], "structure": {"cell": {"a": 5.368, "c": 10.318}, "sites": [["Li", "2c", "1/3", "2/3", 0.25], ["In", "2d", "2/3", "1/3", 0.25], ["Sn", "2b", 0, 0, 0], ["F", "12i", 0.0061, 0.3617, 0.1407]], "relaxed_in": "r²SCAN", "starting_structure": "a calculated one from the Alexandria database"}, "values": {"band_gap_eV": 4.42, "gap_type": "indirect", "valence_top_at": "near k = (0.33, 0.33, 0.41)", "conduction_bottom_at": "Γ", "least_direct_gap_eV": 4.75, "least_direct_gap_at": "Γ", "band_gap_with_spin_orbit_eV": 4.4, "least_direct_gap_with_spin_orbit_eV": 4.73}, "ground_state": {"method": "r²SCAN", "program": "dft", "energy_above_hull_meV_per_atom": 57, "band_gap_eV": 3.55, "band_gap_with_spin_orbit_eV": 3.53, "magnetic_order": "none"}, "notes_on_the_results": {"on_the_method": {"known_error": "In our tests on ten ionic halides to which it gave 4 to 6 eV, HSE06 was 1.1 to 2.6 eV narrower than the measured band gap."}}, "run_times": {"this_property": ["HSE06 single point with band energies, 2 runs (18 atoms): 9 s (18 k-points, bands at 1 k-point) and 20 s (32 k-points, bands at 2 k-points) on 16 vCPUs (AMD EPYC).", "HSE06+SOC single point with band energies (18 atoms, 18 k-points, bands at 1 k-point): 67 s on 16 vCPUs (AMD EPYC).", "Together these used 26 vCPU-minutes."]}}